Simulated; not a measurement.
{"formula": "Rb2PrGdO4", "space_group": "P-3m1", "property": "magnetic ground state among collinear orders", "method": {"name": "r²SCAN", "program": "our DFT code", "known_error": "On compounds whose moments are Gd's in our tests, it told rightly whether a magnet has a net moment or is an antiferromagnet in 74 of 88, and gave a net moment to 14 of the 68 antiferromagnets. Its competing phases and elements may have used any of our builds. Put on one zero, their energies agreed within 0.13 meV per atom in nine of ten, but about one magnetic run in fifty ended in another state."}, "notes": ["The moments are spins alone, and a site's is that within a sphere whose radius is about 0.4 of its atom's shortest bond.", "Pr is calculated as trivalent, with its 4f electrons held in the core, so their moment and levels are left out. Its PAW file is pslibrary's, regenerated with an added f projector that was set by agreement with VASP.", "Pr's filled 4f level can really lie above the anions' bands, and narrow the gap greatly.", "The gap in r²SCAN is usually too narrow, unless a real 4f level lies inside it.", "The nearest spins form triangles, whose three spins can't all be opposed. So a non-collinear order, which this search leaves out, may be lower."], "caution": "Some of these results are doubtful; see the notes after them.", "values": {"magnetic_order_without_the_4f_moments_of_Pr": "antiferromagnetic", "kind_of_order_is_decided_in_this_method": true, "net_moment_without_the_4f_moments_of_Pr_μB_per_formula_unit": 0.0, "site_moments_without_the_4f_moments_of_Pr_μB": {"Gd": [6.88, -6.88]}, "list_of_orders": [{"order": "the ground state's order (spins opposed in 2/3 of the Gd–Gd pairs at 3.61 Å, 2/3 at 6.25 Å and all at 13.10 Å)", "energy_meV_per_magnetic_atom": -3.8}, {"order": "spins opposed in 2/3 of the Gd–Gd pairs at 3.61 Å, 2/3 at 6.25 Å and none at 13.10 Å", "energy_meV_per_magnetic_atom": -3.8}, {"order": "spins opposed in 2/3 of the Gd–Gd pairs at 3.61 Å, 1/3 at 6.25 Å and none at 13.10 Å", "energy_meV_per_magnetic_atom": -3.8}, {"order": "spins opposed in 1/3 of the Gd–Gd pairs at 3.61 Å, 2/3 at 6.25 Å and none at 13.10 Å", "energy_meV_per_magnetic_atom": -1.9}, {"order": "parallel spins", "energy_meV_per_magnetic_atom": 0}]}, "structure": {"cell": {"a": 3.61, "c": 13.104}, "sites": [["Rb", "2d", "1/3", "2/3", 0.2536], ["Pr", "1a", 0, 0, 0], ["Gd", "1b", 0, 0, 0.5], ["O", "2d", "1/3", "2/3", 0.5868], ["O", "2d", "1/3", "2/3", 0.9054]], "relaxed_in": "r²SCAN", "starting_structure": "a calculated one from the Open Quantum Materials Database"}, "ground_state": {"method": "r²SCAN", "program": "our DFT code", "energy_above_hull_meV_per_atom": 9}, "notes_on_the_results": {"notes": ["By their coarse meshes of k-points, the list's energies can be several meV off.", "Spins are opposed in 2/3 of the Gd–Gd pairs at 3.61 Å. The spins form alternating (011) layers, 3.0 Å apart.", "This is the lowest state found from six collinear starts. The list's distances and energies, per Gd, are from rougher runs with fewer k-points, on the structure relaxed from parallel spins. With the full k-points, and relaxed only where that promised a gain, this state lies 3.8 meV per Gd below parallel spins. Relaxing this order promised next to no gain, so its structure is the one to which the parallel start relaxed. The list leaves out further states, from 0.0 up."]}}